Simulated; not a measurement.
{"molecule": "Zr(OH)2", "what": "How dihydroxozirconium ionises, takes up an electron and breaks into ions, in the gas", "formula": "H2O2Zr", "ligands": {"OH": "hydroxo"}, "about": "Each species is calculated as one molecule in vacuum, in its lowest form found. Molecules are chosen to fill series, and some have never been made.", "series": ["The ions of M(OH)2, in the gas", "The ions of Zr(OH)X, in the gas", "The ions of ZrX2, in the gas", "The ions of ZrCp₂₋ₙ(OH)ₙ, in the gas", "The ions of ZrFₙ(OH)2, in the gas", "The ions of ZrF₂₋ₙ(OH)ₙ, in the gas", "The ions of ZrClₙ(OH)2, in the gas", "The ions of ZrCl₂₋ₙ(OH)ₙ, in the gas", "The ions of Zr(NMe2)ₙ(OH)2, in the gas", "The ions of Zr(NMe2)₂₋ₙ(OH)ₙ, in the gas", "The ions of Zr(OH)ₙ, in the gas", "Ions by the loss of OH from M(OH)2, in the gas", "Ions by the loss of OH from Zr(OH)X, in the gas", "Ions by the loss of X from Zr(OH)X, in the gas", "Ions by the loss of X from ZrX2, in the gas", "Ions by the loss of OH from ZrFₙ(OH)2, in the gas", "Ions by the loss of OH from ZrClₙ(OH)2, in the gas", "Ions by the loss of OH from Zr(NMe2)ₙ(OH)2, in the gas", "Ions by the loss of OH from Zr(OH)ₙ, in the gas"], "method": {"program": "PySCF 2.15.1, with density fitting. Our own code converges most of its orbitals, by direct minimisation, moves the atoms, and does some of its sums in a faster order.", "structures": "Relaxed in ωB97X-D3(BJ) and def2-TZVP (def2-SVP on C and H past 12 atoms), with core potentials beyond Kr, and with diffuse s and p functions for an anion. Differences of its forces gave the harmonic vibrations. Hirshfeld's charges and spins rest on spherical, spin-restricted Hartree–Fock atoms in their ground configurations, with fractional fillings.", "search": "A neutral's shapes, conformers and spins were searched with the learned potential OrbMol-v2, and then with DFT. Each ion was relaxed in its likely spins, first in def2-SVP, from the neutral's structure, from forms that the potential proposed and, with up to 8 atoms, from stretched and bent ones. It's the lowest form that any start reached, even if its bonds changed. Other isomers weren't searched for, and may lie lower.", "energies": "Differences of single points on those structures, with all electrons and scalar relativity (X2C), in x2c-TZVPPall with diffuse s, p and d functions (on H, x2c-TZVPall with a diffuse s). Each electronic state is the lowest found in ωB97X-D3(BJ), and the other methods start from it. Open shells are unrestricted, and so is a singlet where that was found to lower it. The main method is ωB97M-V, whose VV10 term is added after convergence, and B2GP-PLYP is a double hybrid. Each species has the spin that is lowest in ωB97M-V, unless all three other functionals put another lower. PBE0, and r²SCAN more so, tend to spread a hole or an extra electron too widely, which makes such ions too stable. An anion counts only if it holds its electron, in ωB97M-V and at its own structure, since the energy of one that doesn't depends on the basis.", "CCSD(T)": "On BHandHLYP's determinant of the same state, in x2c-QZVPPall with diffuse s to f functions (on H, x2c-TZVPPall with diffuse s and p). The empty orbitals are cut to the natural ones with fillings over about 10⁻⁴, and MP2 adds the rest. The valence is correlated, with the outer core of groups 1 to 12 and the filled d shell of groups 13 and 14. It isn't extrapolated to a complete basis.", "shared_terms": "Every method's value includes the same spin–orbit shift, from two-component X2C with Boettger's screening, in a split-valence basis, with 30% exact and 70% non-collinear Slater exchange, whose spin part is scaled where a transition metal's spin would otherwise change. In tests that scaling itself lowered a state by up to 0.14 eV (2% of an ionisation energy), and which states had it isn't recorded. The shift can also miss much of a degenerate level's lowering, which matters most in small radicals of heavy metals. Adiabatic values and thresholds are for 0 K, with the same unscaled zero-point energies. Vertical ones have none. An affinity is positive where the anion lies below the neutral.", "neutrals_whose_search_was_refined_in_PBE0-D3(BJ)_in_dft": ["Zr(OH)2", "Zr(OH)", "OH"]}, "checks_against_measurements": ["On 24 measured vertical ionisation energies of transition metals' compounds (d⁰ and d¹⁰ halides and oxides, metallocenes and two carbonyls), ωB97M-V is off by a mean of 0.22 eV (2.3%), which passes the limit of 5% that was set beforehand, as do its trends. It had no case like this one, so this counts as unchecked.", "On 23 measured adiabatic ionisation energies of transition metals' compounds (small oxides, carbonyls, Cp compounds and three monofluorides), ωB97M-V is off by a mean of 0.22 eV (2.9%), which passes the limit of 5% that was set beforehand, as do its trends. It had no case like this one, so this counts as unchecked.", "On 36 measured adiabatic electron affinities of transition metals' compounds (mostly oxides and carbonyls, with only two halides), ωB97M-V is off by a mean of 0.20 eV (9.8%), which passes the limit of 12% that was set beforehand, as do its trends. It had no case like this one, so this counts as unchecked.", "On 14 measured vertical detachment energies (two thirds of them of metal halides' closed-shell anions), ωB97M-V is off by a mean of 0.13 eV (2.7%), but that is too few to judge. It gave no value for 1 more. Its mean signed error is -2.0%, and its largest is 0.22 eV. Its differences between related molecules are 17% off, and 5 of the 5 that are clearly not zero have the right sign. The other methods' mean errors are PBE0-D3(BJ) 11.1% on 14, r²SCAN-D4 15.0% on 14, B2GP-PLYP-D3(BJ) 5.4% on 14, CCSD(T) 1.2% on 14.", "On 16 measured thresholds of dissociative ionisation (of halomethanes, three hydrides and three carbonyls), ωB97M-V is off by a mean of 0.25 eV (2.1%), which passes the limit of 3% that was set beforehand, as do its trends. It had no case like this one, so this counts as unchecked.", "Vertical affinities and the other thresholds have no check of their own."], "check_of_the_search": "120 of these molecules, of up to 25 atoms, were drawn at random and calculated again from other starts, with twice the search. Of 63 main-group ones, 59 kept their ionisation energies and adiabatic affinity within 0.05 eV (about 0.5% of an ionisation energy), and in 1 a value changed by over 0.2 eV or only one search found the ion. Of 57 with a transition metal, 54 kept their ionisation energies and adiabatic affinity within 0.05 eV (about 0.5% of an ionisation energy), and in none a value changed by over 0.2 eV or only one search found the ion.", "check_in_a_second_code": "Psi4 1.11 repeated ωB97M-V's single points for 56 small molecules drawn at random, from its own first guess and with no search for the electronic state. Of 99 adiabatic ionisation energies and affinities, 88 agree within 0.02 eV (about 0.2% of an ionisation energy, or 1% of an affinity), and 9 differ by over 0.1 eV. In 8 of those Psi4's total energies are the higher, as they would be if it stopped in a higher state. The median difference is 0.3 meV. ", "doubts": ["Some of these results are doubtful; see the notes after them."], "ionisation": {"vertical_ionisation_energy": {"eV": {"ωB97M-V": 6.29, "PBE0-D3(BJ)": 6.47, "r²SCAN-D4": 6.51, "B2GP-PLYP-D3(BJ)": 6.42, "CCSD(T)": 6.5}, "agreement": "They agree on its sign, and span 0.22 eV (3% of ωB97M-V's).", "of_which_eV": {"spin–orbit": 0.0}}, "adiabatic_ionisation_energy": {"eV": {"ωB97M-V": 6.05, "PBE0-D3(BJ)": 6.12, "r²SCAN-D4": 6.11, "B2GP-PLYP-D3(BJ)": 6.12, "CCSD(T)": 6.15}, "agreement": "They agree on its sign, and span 0.10 eV (2% of ωB97M-V's).", "of_which_eV": {"zero-point": 0.02, "spin–orbit": 0.01}}, "the_ion's_relaxation_from_the_neutral's_structure_in_ωB97M-V_eV": -0.28, "the_orbital_that_is_emptied_in_ωB97M-V": {"percent_on": {"Zr 4d": 90, "beyond the free atoms' filled and partly filled shells": 7}, "rms_radius_Å": 1.4, "without_that_electron_it_is_a": "doublet"}}, "attachment": {"vertical_electron_affinity": {"eV": {"ωB97M-V": 0.56, "PBE0-D3(BJ)": 0.41, "r²SCAN-D4": 0.36, "B2GP-PLYP-D3(BJ)": 0.48, "CCSD(T)": 0.64}, "agreement": "They agree on its sign, and span 0.28 eV (50% of ωB97M-V's).", "of_which_eV": {"spin–orbit": 0.0}}, "adiabatic_electron_affinity": {"eV": {"ωB97M-V": 0.65, "PBE0-D3(BJ)": 0.45, "r²SCAN-D4": 0.41, "B2GP-PLYP-D3(BJ)": 0.59, "CCSD(T)": 0.73}, "agreement": "They agree on its sign, and span 0.32 eV (49% of ωB97M-V's).", "of_which_eV": {"zero-point": 0.03, "spin–orbit": 0.0}}, "anion's_vertical_detachment_energy": {"eV": {"ωB97M-V": 0.68, "PBE0-D3(BJ)": 0.49, "r²SCAN-D4": 0.44, "B2GP-PLYP-D3(BJ)": 0.59, "CCSD(T)": 0.73}, "agreement": "They agree on its sign, and span 0.29 eV (43% of ωB97M-V's).", "of_which_eV": {"spin–orbit": 0.0}}, "the_ion's_relaxation_from_the_neutral's_structure_in_ωB97M-V_eV": -0.07, "the_extra_electron's_orbital_in_the_relaxed_anion_in_ωB97M-V": {"percent_on": {"Zr 5s": 71, "Zr 4d": 20, "beyond the free atoms' filled and partly filled shells": 9}, "rms_radius_Å": 2.7, "without_that_electron_it_is_a": "triplet"}}, "breaking": {"a_threshold_is": "The least energy that an electron has to bring, for two parts at rest in their lowest forms. An ion can appear later than that, since no barrier or rate of breaking is calculated, and attachment happens only at the molecule's resonances, which aren't calculated either. A negative threshold means that the step gives out energy. To break a bond into neutrals or an ion pair, an electron usually has to excite the molecule first, which can take several eV more than the energy given. Only the breaks that are listed were calculated, and another, such as one within a ligand or the loss of H2 or HX, may need less.", "breaks": [{"parts": [{"species": "Zr(OH)", "name": "hydroxozirconium", "spins": {"Zr(OH)": "doublet", "Zr(OH)⁺": "triplet", "Zr(OH)⁻": "triplet"}, "in_ωB97M-V_eV": {"adiabatic ionisation energy": 6.21, "adiabatic electron affinity": 0.44}}, {"species": "OH", "name": "hydroxyl radical", "spins": {"OH": "doublet", "OH⁺": "triplet", "OH⁻": "singlet"}, "in_ωB97M-V_eV": {"adiabatic ionisation energy": 12.98, "adiabatic electron affinity": 1.7}}], "thresholds": [{"bond dissociation energy at 0 K": "Zr(OH)2 → Zr(OH) + OH", "eV": {"ωB97M-V": 5.32, "PBE0-D3(BJ)": 5.5, "r²SCAN-D4": 5.53, "B2GP-PLYP-D3(BJ)": 5.47, "CCSD(T)": 5.32}, "agreement": "They agree on its sign, and span 0.21 eV (4% of ωB97M-V's).", "of_which_eV": {"zero-point": -0.12, "spin–orbit": -0.03}}, {"dissociative ionisation": "e⁻ + Zr(OH)2 → Zr(OH)⁺ + OH + 2 e⁻", "eV": {"ωB97M-V": 11.53, "PBE0-D3(BJ)": 11.49, "r²SCAN-D4": 11.53, "B2GP-PLYP-D3(BJ)": 11.6, "CCSD(T)": 11.67}, "agreement": "They agree on its sign, and span 0.18 eV (2% of ωB97M-V's).", "of_which_eV": {"zero-point": -0.1, "spin–orbit": 0.0}, "dissociation_energy_of_Zr(OH)2⁺_into_these_in_ωB97M-V_eV": 5.48}, {"dissociative ionisation": "e⁻ + Zr(OH)2 → Zr(OH) + OH⁺ + 2 e⁻", "eV": {"ωB97M-V": 18.3, "PBE0-D3(BJ)": 18.46, "r²SCAN-D4": 18.52, "B2GP-PLYP-D3(BJ)": 18.4, "CCSD(T)": 18.24}, "agreement": "They agree on its sign, and span 0.28 eV (2% of ωB97M-V's).", "of_which_eV": {"zero-point": -0.16, "spin–orbit": -0.03}, "dissociation_energy_of_Zr(OH)2⁺_into_these_in_ωB97M-V_eV": 12.25}, {"dissociative attachment": "e⁻ + Zr(OH)2 → Zr(OH)⁻ + OH", "eV": {"ωB97M-V": 4.88, "PBE0-D3(BJ)": 4.86, "r²SCAN-D4": 4.92, "B2GP-PLYP-D3(BJ)": 5.1, "CCSD(T)": 4.89}, "agreement": "They agree on its sign, and span 0.24 eV (5% of ωB97M-V's).", "of_which_eV": {"zero-point": -0.15, "spin–orbit": 0.01}, "dissociation_energy_of_Zr(OH)2⁻_into_these_in_ωB97M-V_eV": 5.54}, {"dissociative attachment": "e⁻ + Zr(OH)2 → Zr(OH) + OH⁻", "eV": {"ωB97M-V": 3.62, "PBE0-D3(BJ)": 3.92, "r²SCAN-D4": 3.92, "B2GP-PLYP-D3(BJ)": 3.74, "CCSD(T)": 3.54}, "agreement": "They agree on its sign, and span 0.38 eV (10% of ωB97M-V's).", "of_which_eV": {"zero-point": -0.12, "spin–orbit": -0.03}, "dissociation_energy_of_Zr(OH)2⁻_into_these_in_ωB97M-V_eV": 4.27}, {"ion pair": "e⁻ + Zr(OH)2 → Zr(OH)⁺ + OH⁻ + e⁻", "eV": {"ωB97M-V": 9.83, "PBE0-D3(BJ)": 9.91, "r²SCAN-D4": 9.92, "B2GP-PLYP-D3(BJ)": 9.86, "CCSD(T)": 9.89}, "agreement": "They agree on its sign, and span 0.09 eV (1% of ωB97M-V's).", "of_which_eV": {"zero-point": -0.1, "spin–orbit": 0.0}}]}], "notes": ["In ωB97M-V the lowest dissociative ionisation here is e⁻ + Zr(OH)2 → Zr(OH)⁺ + OH + 2 e⁻, at 11.53 eV. It's the lowest in the other methods too.", "In ωB97M-V the lowest dissociative attachment here is e⁻ + Zr(OH)2 → Zr(OH) + OH⁻, at 3.62 eV. It's the lowest in the other methods too."]}, "structures": [{"species": "Zr(OH)2", "spin": "triplet", "⟨S²⟩_in_ωB97M-V": 2.0, "spins_relaxed": ["singlet", "triplet"], "electronic_energies_of_other_low_spins_over_this_one_eV": {"singlet": {"ωB97M-V": -0.05, "PBE0-D3(BJ)": 0.07, "r²SCAN-D4": 0.08, "B2GP-PLYP-D3(BJ)": 0.05, "note": "This is a mixture of spins (⟨S²⟩ is 0.62 in ωB97M-V), so the pure singlet's gap may differ much."}}, "in_ωB97X-D3(BJ)": {"parts": [{"part": "Zr", "count": 1, "Hirshfeld_charge_e": 0.48, "Hirshfeld_spin": 1.95}, {"part": "OH", "count": 2, "distances_Å": {"Zr–O": 1.945}, "Hirshfeld_charge_e": -0.24, "Hirshfeld_spin": 0.03}], "angles_degrees": {"O–Zr–O": [146]}, "zero_point_energy_eV": 0.683, "harmonic_wavenumbers_cm⁻¹": "81 367 398 404 413 674 675 4005 4007", "atoms_Å": "Zr 0.000 0.000 0.000; O 0.595 -1.840 -0.203; H 1.106 -2.645 -0.219; O 0.494 1.806 0.526; H 0.962 2.580 0.825"}}, {"species": "Zr(OH)2⁺", "spin": "doublet", "⟨S²⟩_in_ωB97M-V": 0.75, "spins_relaxed": ["doublet", "quartet"], "starts_relaxed": {"by the learned potential": 44, "by DFT": 6}, "in_ωB97X-D3(BJ)": {"parts": [{"part": "Zr", "count": 1, "Hirshfeld_charge_e": 1.17, "Hirshfeld_spin": 0.98}, {"part": "OH", "count": 2, "distances_Å": {"Zr–O": 1.857}, "Hirshfeld_charge_e": -0.09, "Hirshfeld_spin": 0.01}], "angles_degrees": {"O–Zr–O": [114]}, "zero_point_energy_eV": 0.708, "harmonic_wavenumbers_cm⁻¹": "159 407 467 477 514 794 804 3894 3902", "atoms_Å": "Zr 0.000 0.000 0.000; O 1.040 -1.537 -0.040; H 1.751 -2.180 0.037; O 0.888 1.485 0.673; H 1.536 2.092 1.043"}}, {"species": "Zr(OH)2⁻", "spin": "doublet", "⟨S²⟩_in_ωB97M-V": 0.76, "spins_relaxed": ["doublet", "quartet"], "starts_relaxed": {"by the learned potential": 44, "by DFT": 11}, "in_ωB97X-D3(BJ)": {"parts": [{"part": "Zr", "count": 1, "Hirshfeld_charge_e": -0.34, "Hirshfeld_spin": 1.0}, {"part": "OH", "count": 2, "distances_Å": {"Zr–O": 1.985}, "Hirshfeld_charge_e": -0.33, "Hirshfeld_spin": 0.0}], "angles_degrees": {"O–Zr–O": [179]}, "zero_point_energy_eV": 0.651, "harmonic_wavenumbers_cm⁻¹": "25i 272 286 324 329 598 601 4045 4046", "atoms_Å": "Zr 0.000 0.000 0.000; O 0.067 -1.954 -0.341; H 0.122 -2.890 -0.494; O -0.032 1.950 0.369; H -0.034 2.882 0.555"}}], "notes_on_the_results": {"doubts": ["The methods disagree on the spin of Zr(OH)2: the singlet is lower in ωB97M-V, by up to 0.05 eV. The relaxed Zr(OH)2 is taken as the triplet in every method.", "In the reference determinant of B2GP-PLYP-D3(BJ), Zr(OH) is a mixture of spins (⟨S²⟩ is 0.98, against 0.75 for a pure doublet), which makes B2GP-PLYP-D3(BJ) less sure.", "In the reference determinant of B2GP-PLYP-D3(BJ), Zr(OH)⁻ is a mixture of spins (⟨S²⟩ is 2.21, against 2.00 for a pure triplet), which makes B2GP-PLYP-D3(BJ) less sure.", "The lowest state of Zr(OH)2⁺ at the neutral's structure differs from the neutral's by more than one electron's orbital, so a spectrum's first strong band may be another's.", "In the reference determinant of B2GP-PLYP-D3(BJ), Zr(OH)2⁻ at the neutral's structure is a mixture of spins (⟨S²⟩ is 0.93, against 0.75 for a pure doublet), which makes B2GP-PLYP-D3(BJ) less sure."]}, "run_times": ["ωB97X-D3(BJ) relaxations of a neutral species, with its vibrations, and its single points in four functionals and with spin–orbit coupling, and its ions at that structure, its Hartree–Fock orbitals and its dipole in small fields, in PySCF, 3 runs (2 to 5 atoms): 21 to 533 s each on 4 vCPUs (AMD EPYC).", "CCSD(T) in a quadruple-zeta basis, in PySCF, 3 runs (5 atoms): 124 to 571 s each on 8 vCPUs (AMD EPYC).", "search over the ions' shapes, conformers and spins, with the learned potential OrbMol-v2, 2 runs (3 to 5 atoms): 28 to 32 s each on 4 vCPUs (AMD EPYC, Intel Xeon).", "ωB97X-D3(BJ) relaxations of a cation, with its vibrations, and its single points in four functionals and with spin–orbit coupling, in PySCF, 3 runs (2 to 5 atoms): 16 to 242 s each on 4 vCPUs (AMD EPYC).", "ωB97X-D3(BJ) relaxations of an anion, with its vibrations, and its single points in four functionals and with spin–orbit coupling, in PySCF, 3 runs (2 to 5 atoms): 16 to 473 s each on 4 vCPUs (AMD EPYC).", "CCSD(T) in a quadruple-zeta basis, in PySCF, 6 runs (2 to 3 atoms): 8 to 316 s each on 4 vCPUs (AMD EPYC)."]}